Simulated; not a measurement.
{"formula": "MnTeO3", "space_group": "Pnma", "property": "relaxed structure and formation energy", "method": {"name": "r²SCAN+U (U = 1.7 eV on Mn)", "program": "our DFT code", "known_error": "On oxides and halides with a U in our tests, it missed measured formation enthalpies by 0.03 eV per atom and volumes by 1% on average. Its competing phases and elements may have used one too. Put on one zero, their energies agreed within 0.13 meV per atom in nine of ten, but about one magnetic run in fifty ended in another state."}, "notes": ["The values with spin–orbit coupling rest on a further run, with no atom moved and the spins started along c. All the others leave it out. In our tests on six compounds, our DFT code and VASP differed by 0.01 eV per atom on average in the coupling's effect on the formation energy.", "The hull is built from a list of measured and predicted phases of these elements, in the same method. Most of those were relaxed by a learned potential and then loosely by DFT, which in a few left the potential's cell as it was.", "The energies of the metals with a U, and of O₂, F₂ and Cl₂, each have a shift that is fitted to measured formation enthalpies.", "A label such as O1 counts that element's sites, in the structure's order.", "The formation energy is relative to Mn's fitted energy, trigonal Te and O₂'s fitted energy.", "The relaxed crystal is itself among the listed phases, one from the Materials Project.", "In our tests on oxides of divalent Mn or Ni, the gap in r²SCAN with a U was mostly too narrow, by up to 1.8 eV.", "r²SCAN+U can choose the wrong magnetic order, or give one to a crystal that really has none."], "caution": "Some of these results are doubtful; see the notes after them.", "structure": {"cell": {"a": 6.166, "b": 7.805, "c": 5.461}, "sites": [["Mn", "4a", 0, 0, 0], ["Te", "4c", 0.0051, 0.25, 0.4862], ["O", "4c", 0.4387, 0.25, 0.6748], ["O", "8d", 0.1793, 0.5711, 0.634]], "relaxed_in": "r²SCAN+U (U = 1.7 eV on Mn)", "before_relaxation": {"source": "a calculated one from the Materials Cloud three-dimensional crystals database, as copied in the data set Massive Atomic Diversity", "space_group": "Pnma", "cell": {"a": 6.062, "b": 7.494, "c": 5.508}, "sites": [["Mn", "4a", 0, 0, 0], ["Te", "4c", 0.03, 0.25, 0.4892], ["O", "4c", 0.4453, 0.25, 0.6633], ["O", "8d", 0.1772, 0.5617, 0.6414]]}}, "values": {"formation_energy_eV_per_atom": -1.546, "energy_above_hull_meV_per_atom": 38, "band_gap_eV": 3.14, "gap_is_direct": false, "least_direct_gap_eV": 3.29, "density_g_per_cm3": 5.83, "volume_Å3_per_atom": 13.14, "magnetic_order": "antiferromagnetic", "kind_of_order_is_decided_in_this_method": true, "net_moment_μB_per_formula_unit": 0.0, "formation_energy_with_spin_orbit_eV_per_atom": -1.535, "band_gap_with_spin_orbit_eV": 3.1, "dimensions_of_bonding": 3, "is_polar": false, "nearest_neighbours_Å": {"Te–O": 1.9, "Mn–O": 2.18}, "neighbours": {"Mn": "6 O (2 at 2.18, 2 at 2.20 and 2 at 2.35 Å) [MnO₆ octahedron, angles 85 to 95°]", "Te": "3 O (1 at 1.90 and 2 at 1.92 Å) [TeO₃ trigonal pyramid]", "O1": "1 Te at 1.90 Å and 2 Mn at 2.20 Å", "O2": "1 Te at 1.92 Å and 2 Mn at 2.18 and 2.35 Å"}, "shortest_distances_of_other_pairs_Å": {"Mn–Mn": 3.9}, "lowest_mixture_of_other_formulas": [{"formula": "Mn2Te3O8", "space_group": "C2/c", "share_of_atoms": 0.812, "formation_energy_eV_per_atom": -1.505, "structure_is_from": "the Materials Project"}, {"formula": "Mn3O4", "space_group": "I4_1/amd", "share_of_atoms": 0.175, "formation_energy_eV_per_atom": -2.061}, {"formula": "Te", "share_of_atoms": 0.013}], "energy_above_that_mixture_meV_per_atom": 38}, "notes_on_the_results": {"notes": ["DFT reaches this structure both by itself and after a learned potential has taken the relaxation's first steps. No distortion of lower symmetry was looked for, except any that an order of spins or orbitals brings, so the crystal may be unstable against one.", "Through its 6 O, Mn shares corners with 6 Mn (Mn–O–Mn 125 to 131°) and 6 Te. Through its 3 O, Te shares corners with 6 Mn.", "Learned potentials relaxed some other structures of this formula and put them higher, and DFT didn't calculate them, so one may still be lower.", "Occupations of the d shells' natural orbitals, out of 1 for each spin, with U = 1.7 eV on Mn: Mn, majority 1.00 × 2, 0.99 × 2, 0.98 and minority 0.09, 0.08, 0.03, 0.02 × 2.", "The band gap is indirect, from the zone-boundary point k = (0.5, 0.5, 0) to a point near k = (0.2, 0.5, 0.5). The least direct gap lies at a point near k = (0.2, 0.5, 0.5). Here k is in the reciprocal axes of the conventional cell."]}, "run_times": {"relaxation_and_ground_state": ["Our DFT code, r²SCAN+U single point, 11 runs (20 atoms, spin-polarised): from 13 s (36 k-points, light settings) to 16 s (48 k-points, light settings) on 4 vCPUs (AMD EPYC), summing to 2.7 min.", "Our DFT code, r²SCAN+U single point, 15 runs (spin-polarised): from 8 s (40 atoms, 3×3×3 k-mesh, light settings) to 16 s (40 atoms, 24 k-points, light settings) on 16 vCPUs (AMD EPYC), summing to 3.0 min.", "Our DFT code, r²SCAN+U relaxation, 2 runs (20 atoms, spin-polarised): 12 s (24 k-points, 8 steps) and 13 s (36 k-points, 7 steps) on 16 vCPUs (AMD EPYC).", "Our DFT code, r²SCAN+U single point with band energies, 3 runs (20 atoms, spin-polarised): from 10 s (24 k-points, bands at 16 k-points) to 28 s (144 k-points, bands at 98 k-points) on 16 vCPUs (AMD EPYC), summing to 60 s.", "Our DFT code, r²SCAN+U+SOC single point with band energies (20 atoms, 24 k-points, bands at 16 k-points): 65 s on 16 vCPUs (AMD EPYC).", "Together these used 99 vCPU-minutes."]}}